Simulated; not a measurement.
{"fragment": "H", "formula": "H", "covered_by": "F*, 24 in the cell, or 17.5 a nm²", "face": "γ-TiAl(110)", "about": "Part of a network of reactions for the thermal atomic layer deposition of TiAl on itself. The slab was cut from the crystal at rev-vdW-DF2's lattice (a = 2.808, c = 4.064 Å), and is 8.4 Å thick, with its lowest 57% of atoms held and Al outermost. Its indices are those of the usual four-atom cell, whose a is √2 times that one. In rev-vdW-DF2 it had the lowest surface energy, by only 1 to 3%, of 8 endings of 5 low-index faces that aren't polar, each in its smallest cell, at chemical potentials midway between those of the film's equilibria with its two neighbouring solids. In rev-vdW-DF2's tests of this slab with Cl, CO and an adatom, a finer k-mesh than the energies' moved an energy of adsorption by up to 0.02 eV (1.3%), a wider cell (where the site was the same) by 0.02 eV (1.4%), and more held layers by 0.09 eV (6.0%), where the percentages are of those energies' mean size. The film is taken to be this form of the crystal, though it may grow in another, or be amorphous. The clean slab has no moment in rev-vdW-DF2, but r²SCAN+rVV10 has a magnetic state that is 5 meV an atom lower, which isn't used.", "method": "Plane-wave PAW DFT in our DFT code. rev-vdW-DF2 made the structures and vibrations, from starts that learned potentials proposed, and r²SCAN+rVV10, optB88-vdW and RPBE are single points on those structures. optB88-vdW is close kin to rev-vdW-DF2, so their agreement shows little. RPBE has no dispersion, so it binds large fragments too weakly, to the slab and to each other. A star marks what is adsorbed. Energies are electronic, with no zero-point energy unless they say so. PET-MAD ran with D3 dispersion. The slab is Al48Ti36, with its lowest 48 atoms held, in a cell of 1.37 nm² by 22.5 Å, with a dipole correction. Its k-mesh is 2×2 shifted for structures and 3×3 for energies, which are extrapolated from a Gaussian smearing of 0.2 eV. Each energy had a search for lower electronic states. rev-vdW-DF2's also tested for a magnet, and the other methods have spin only where it found one. In a bond or a structure the slab's atoms are marked (s) and the layer's (l), and z is from the slab's highest atom under the layer alone. Atoms count as bonded within 1.22 times the sum of their covalent radii plus 0.1 Å, and hollows of different stacking aren't told apart. Wavenumbers are with the slab held still, so by the reduced mass the stretch of a bond to one of its atoms is too low, by up to about half where that atom is much the lighter. The layer is held still too, so the stretch of a heavy atom's bond to one of its light atoms can be several times too low. The layer's copies are spectators, and whatever the equation names is added to them. Every structure has that same count, which stay whole on the slab but are arranged anew, and its energy is taken against the layer alone, as its own search arranged it, which needn't be the lowest way. What is added can squeeze the spectators into the rest of a small cell, which can cost more than on a wide face at this coverage. Only a metal atom that is added, bare or in a complex, may bond to spectators, and not if one of its ligands is their like. Any other bond to one counts as another species, and so as another step. Whether such a layer would form, or last at a process's temperature, isn't tested here.", "the_layer_alone_in_rev-vdW-DF2": {"copies_by_their_bonds": {"F to 2 Al": 16, "F to 1 Al and 2 Ti": 8}, "copies_under_a_slab_atom": 2, "it_rebuilds_the_face": "It moves atoms of the slab by up to about 1.3 Å."}, "known_errors": ["Against 9 binding energies of H, O and small molecules on Ru, Rh and Ir, derived from measurements, the mean absolute error was 0.33 eV (29% of the mean size) in rev-vdW-DF2, 0.49 (43%) in r²SCAN+rVV10, 0.33 (29%) in optB88-vdW and 0.29 (25%) in RPBE. In rev-vdW-DF2, all of them were too strong. RPBE's error is mostly that of NH₃ and two alkanes, which it binds too weakly or not at all. In rev-vdW-DF2, 7 differences between them of over 0.2 eV (0.61 on average) were 25% off, and 100% had the right sign. So rev-vdW-DF2 missed our pass mark (0.2 eV and 25%, with differences under 50% off and 85% right in sign). Trends between faces are barely tested. No measured case had a halogen, a precursor or a large ligand, or was on Mo or a compound.", "That check is of clean faces. Among spectators only two values were checked, water's binding among O on Ru and CO's barrier to burning among O on Rh (with 0.44 of a layer, against the measured 0.5), and the mean absolute error was 0.18 eV (20% of the mean size) in rev-vdW-DF2, 0.33 (37%) in r²SCAN+rVV10, 0.18 (21%) in optB88-vdW and 0.27 (30%) in RPBE. These are too few for a pass.", "A lower arrangement may exist. A fragment that is no step's reactant has seldom had such a start.", "Of 161 random states and tops on covered faces, a search twice as long from another seed found one lower by over 0.1 eV for 29 (18%), by 1.12 eV at most, and only a higher one for 25. It found one for 1 of the 2 that had none.", "In 14 random cases with no spin in the narrower cells, VASP's r²SCAN+rVV10 gave the saddles' heights over their two ends within 0.008 eV of this program's on average (1.0% of their mean size), and 0.04 eV at worst."], "search": "The learned potential PET-MAD relaxed 124 starts, and then 64 changes to the lowest. Some were set aside, as one of the slab's atoms left its site (28 starts); it bonded to a spectator (4 starts). Another learned potential relaxed the lowest again. DFT relaxed 5 of the proposed structures.", "reaction": "0.5 H2(g) → H*", "its_energy_eV": {"covered": {"rev-vdW-DF2": -0.25, "r²SCAN+rVV10": -0.33, "optB88-vdW": -0.26, "RPBE": -0.1, "range": "0.23 eV, 98% of their mean size (0.08 eV without RPBE)", "signs": "agree"}, "clean": {"rev-vdW-DF2": -0.57, "r²SCAN+rVV10": -0.64, "optB88-vdW": -0.55, "RPBE": -0.4}}, "rise_from_the_clean_face_eV": {"rev-vdW-DF2": 0.32, "r²SCAN+rVV10": 0.31, "optB88-vdW": 0.29, "RPBE": 0.3, "range": "0.03 eV, 10% of their mean size (0.03 eV without RPBE)", "signs": "agree"}, "in_rev-vdW-DF2": {"bonded": "H to 1 Al and 2 Ti", "bonded_on_the_clean_face": "H to 1 Al and 2 Ti", "bonds_to_the_slab_Å": {"H1–Ti(s)": [1.89, 1.89], "H1–Al(s)": [1.96]}, "bader_charge_e": -0.81, "work_function_eV": {"the_layer_alone": 4.82, "with_it": 4.8}, "wavenumbers_cm-1": "621 1132 1260", "to_the_nearest_spectators_Å": ["H1–F(l) 2.35", "H1–F(l) 2.87", "H1–F(l) 2.93"], "structure_Å": "H1 0.00 0.00 -1.85; Ti(s) 1.05 -1.54 -2.11; Ti(s) 1.40 1.22 -2.21; Al(s) -0.38 -0.38 0.03; F(l) -2.09 -0.29 -0.80; F(l) 0.33 2.68 -0.90; F(l) -0.86 1.22 0.67"}, "notes_on_the_results": {"doubts": ["H*, with the layer, moves an atom of the slab by about 1.27 Å, so it doesn't simply lie on the face as that was cut."]}, "run_times": ["a search for a fragment's layers with the learned potential PET-MAD (116 atoms): 7,707 s on 16 vCPUs (AMD EPYC).", "anneals by molecular dynamics, and relaxations with a learned potential, and not DFT (108 atoms): 77 s on one shared H100.", "relaxations with a learned potential, and not DFT, 2 runs (108 to 109 atoms): 1 to 2 s each on one shared H100.", "rev-vdW-DF2 relaxation of a slab in our DFT code, 10 runs (108 to 109 atoms): 74 to 291 s each on 16 vCPUs (AMD EPYC, Intel Xeon).", "rev-vdW-DF2 single point on a slab in our DFT code, with a search for lower electronic states, 4 runs (108 to 109 atoms): 33 to 983 s each on 16 vCPUs (AMD EPYC, Intel Xeon).", "a search for a fragment's poses with the learned potential PET-MAD (85 atoms): 54 s on 16 vCPUs (AMD EPYC).", "a search for a fragment's poses among spectators with the learned potential PET-MAD (109 atoms): 1,446 s on 16 vCPUs (AMD EPYC).", "r²SCAN+rVV10 single point on a slab in our DFT code, with a search for lower electronic states, 2 runs (108 to 109 atoms): 158 to 273 s each on 16 vCPUs (AMD EPYC).", "optB88-vdW single point on a slab in our DFT code, with a search for lower electronic states, 2 runs (108 to 109 atoms): 54 to 140 s each on 16 vCPUs (AMD EPYC, Intel Xeon).", "RPBE single point on a slab in our DFT code, with a search for lower electronic states, 2 runs (108 to 109 atoms): 42 to 72 s each on 16 vCPUs (AMD EPYC, Intel Xeon).", "rev-vdW-DF2 force constants of an adsorbate by finite differences in our DFT code (109 atoms): 96 s on 16 vCPUs (AMD EPYC)."]}